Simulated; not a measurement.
{"formula": "Li3Pd2Ga3", "space_group": "R3m", "property": "electric field gradients and quadrupole couplings", "method": {"name": "r²SCAN", "program": "our DFT code", "known_error": "In our tests on 74 crystals, 83 quadrupole couplings of various elements lay typically 10% from the measured ones, and within 25% four times in five, though small ones can be far off."}, "notes": ["The gradients are for atoms at rest. Vzz is the tensor's principal value of largest size. A coupling is the size of eQVzz/h, for the isotope's tabulated quadrupole moment Q (Stone, IAEA, INDC(NDS)-0833, 2021). A site's number counts its element's sites in the structure's order."], "caution": "Some of these results are doubtful; see the notes after them.", "values": {"sites": {"Li1": {"Vzz_1e21_V_per_m2": 0.0}, "Li2": {"Vzz_1e21_V_per_m2": -0.01}, "Li3": {"Vzz_1e21_V_per_m2": 0.0}, "Pd1": {"Vzz_1e21_V_per_m2": 3.01, "asymmetry": 0.0, "isotope": "105Pd", "quadrupole_coupling_size_MHz": 48.0, "highest_NQR_line_MHz": 14.4}, "Pd2": {"Vzz_1e21_V_per_m2": -1.99, "asymmetry": 0.0, "isotope": "105Pd", "quadrupole_coupling_size_MHz": 31.8, "highest_NQR_line_MHz": 9.54}, "Ga1": {"Vzz_1e21_V_per_m2": 1.06, "asymmetry": 0.0, "Vzz_axis": "along c (along its bonds to Li and Pd)", "isotope": "69Ga", "quadrupole_coupling_size_MHz": 4.38, "highest_NQR_line_MHz": 2.19}, "Ga2": {"Vzz_1e21_V_per_m2": 0.5, "asymmetry": 0.0, "Vzz_axis": "along c (along its bonds to Li and Pd)", "isotope": "69Ga", "quadrupole_coupling_size_MHz": 2.08, "highest_NQR_line_MHz": 1.04}, "Ga3": {"Vzz_1e21_V_per_m2": -0.31, "asymmetry": 0.0, "Vzz_axis": "along c (along its bonds to Li and Pd)", "isotope": "69Ga", "quadrupole_coupling_size_MHz": 1.3, "highest_NQR_line_MHz": 0.65}}}, "structure": {"cell": {"a": 4.3, "c": 21.022}, "sites": [["Li", "3a", 0, 0, 0], ["Li", "3a", 0, 0, 0.1268], ["Li", "3a", 0, 0, 0.5002], ["Pd", "3a", 0, 0, 0.2536], ["Pd", "3a", 0, 0, 0.7467], ["Ga", "3a", 0, 0, 0.3787], ["Ga", "3a", 0, 0, 0.6235], ["Ga", "3a", 0, 0, 0.8719]], "relaxed_in": "r²SCAN", "starting_structure": "a calculated one from the Alexandria database"}, "ground_state": {"method": "r²SCAN", "program": "our DFT code", "energy_above_hull_meV_per_atom": 7, "magnetic_order": "none"}, "notes_on_the_results": {"notes": ["At Ga1, a coarser mesh of k-points changes the gradient by 9%.", "At Ga2, a coarser mesh of k-points changes the gradient by 6%.", "At Ga3, a coarser mesh of k-points changes the gradient by 7%.", "By Löwdin's projections, Ga1's p orbital along the axis of Vzz holds 0.81 electrons, and the two across it 0.83 each on average; Ga2's p orbital along the axis of Vzz holds 0.78 electrons, and the two across it 0.79 each on average; Ga3's p orbital along the axis of Vzz holds 0.85 electrons, and the two across it 0.85 each on average. These counts move charge from anions to cations, so they compare only between sites with like neighbours, and to about 0.03 electron. In our tests an imbalance of under 0.2 electron followed the gradient poorly.", "At Li1 and Li3, Vzz is under 0.005 in size, and is counted as zero.", "The gradient at Pd1 and Pd2 is what is left of large parts that cancel. In our repeats of gradients over 0.3 × 10²¹ V/m² that passed our other checks, our DFT code's and VASP's sizes differed by over a quarter at 3 of 36 sites of Pd and 12 of 55 of Pt.", "At Li2, Pd1 and Pd2, a coarser mesh of k-points may change the gradient by up to a quarter, or by 0.04 × 10²¹ V/m² where it is small.", "At Li2 the asymmetry comes out as 0.00, and 7Li's coupling and highest NQR line as 0.0055 and 0.0027 MHz. Only Vzz is given as a value, and it shows only that the gradient is near zero, since in a metal so small a one may be mostly the k-mesh's noise."]}, "run_times": {"this_property": ["Our DFT code, r²SCAN single point with electric field gradients (8 atoms, 4,000 k-points): 35 s on 16 vCPUs (Intel Xeon).", "Our DFT code, r²SCAN single point with electric field gradients (8 atoms, 1,728 k-points): 43 s on 4 vCPUs (Intel Xeon).", "Our DFT code, r²SCAN single point (8 atoms, 864 k-points): 38 s on 4 vCPUs (Intel Xeon).", "Together these used 15 vCPU-minutes."]}}